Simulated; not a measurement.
{"property": "hyperfine couplings of a paramagnetic defect, as ESR and ENDOR would see them", "host": "rutile SnO₂", "formula": "SnO2", "defect": "Ga on a site of Sn next to Ta on a site of Sn", "symbol": "Ga_Sn–Ta_Sn", "charge": 1, "spin_S": "1/2", "method": "Every coupling is calculated by DFT, and not measured, in the plane-wave PAW program VASP 6.6.1 (a patched build), with the tensors as in Szász, Hornos, Marsman and Gali (Phys. Rev. B 88, 075202). Each is under its method's name: the screened hybrid HSE06; DD-PBE0, an unscreened hybrid with a share of 1/ε∞ = 0.243 of exact exchange (with ε∞ from r²SCAN in our DFT code); the meta-GGA r²SCAN; or the GGA PBEsol. With less exact exchange a trapped carrier tends to spread further. The cell has 120 sites, on r²SCAN's lattice from our DFT code, with the Γ point alone, a cutoff of 405 eV and the PAW files Ga_d_GW, O, Sn_d_GW and Ta_sv_GW. The starting structure and the spin came from an earlier search over sites, shapes and spins, in r²SCAN and HSE06 in our DFT code. HSE06 relaxed it at that spin, aiming at forces under 0.05 eV/Å. Each method was then made self-consistent at that one structure and spin, from HSE06's orbitals. The contact term includes VASP's perturbative term for the core's polarisation at O, which VASP finds with a GGA's potential in every method. It leaves out the frozen core's polarisation at Ga, Sn and Ta. No quadrupole coupling is given for Ta, as the field gradient there depends too much on the PAW file or on spin–orbit coupling. The calculation is scalar-relativistic, with no spin–orbit coupling, and so has no g shift and no orbital term. It has no vibrations either. Nuclear spins, moments and abundances are from EasySpin's table, after Stone (IAEA INDC(NDS)-0658 and 0650).", "lab_check": "For nuclei other than transition-metal guests' own, the method passed its check against 73 measured couplings of 45 centres: HSE06's median error in a coupling's size was 7%, with 65 within 30%. DD-PBE0's was 7%, r²SCAN's 10% and PBEsol's 19%. HSE06's median error in 16 measured quadrupole couplings' sizes was 8%, and 58 of 71 centres had the point group of their source's model. Signs weren't checked, and many of the measured values were read from abstracts or from others' tables. Another 8 measured centres have no finished calculation.", "known_error": "In tests in HSE06 on a few centres, the largest coupling of the atom with the most spin changed by up to 7% in a cell twice as large (5 centres, in SiC, AlN, Si₃N₄ and HfO₂), by up to 3% with a higher cutoff and finer grids (9 centres), and by under 1% when relaxed further (10). In the first two of those tests, weaker couplings changed by up to 11% and 6%. All of those were at the Γ point. For five more centres in smaller cells of InGaZnO₄, In₂O₃ and ZnO, three of them at a mean-value point, the higher cutoff and finer grids changed none by over 4%. In narrower gaps the spin reaches further, and the errors are larger: for Se⁺ in Si, in PBEsol, 512 sites on a mesh changed the nearest Si's coupling by about 20%, and a weaker one by over a factor of two. Each PAW file was tested on a few small radicals or free ions, against all-electron X2C in PySCF in the same functional, with the coupling's operator by our own code. Each isotope below has VASP's error in a for the worst test with s-like spin, and for the worst with pure p or d spin, whose a comes from polarisation alone, where there was such a test. Those errors are percentages of the all-electron HSE06 value, and a positive one lies on the side away from zero. With p or d spin, much of r²SCAN's and PBEsol's difference from HSE06 in a is this error in the core's treatment, so b and the atoms' spins compare the functionals more fairly. The field gradients weren't tested in that way. Quadrupole couplings of B, Zn, Ga, Ge and In may be somewhat off. Searching 61 defects again, with three times the random moves, found a lower state at 7 of their 183 stable charges (4%).", "definitions": "Couplings are for H = S·A·I, with the state's whole spin S, and include the sign of the isotope's magnetic moment. The isotropic part a is the contact term. The axial part b is half of the dipolar principal value of largest size, so an axial tensor has a + 2b along its axis and a − b across it. At g = 2, 28.0 MHz splits a line by 1 mT. Vzz is the electric field gradient's principal value of largest size, and η is |Vxx − Vyy|/|Vzz|. In the methods other than HSE06, b and Vzz are from the principal values whose axes lie nearest to HSE06's. An atom's spin is the net spin, in electrons, of all the space that is nearer to it than to any other atom, so a vacancy's is shared among its neighbours. The parts by angular momentum are those within its PAW sphere, which misses much of a diffuse orbital and can take in some of a neighbour's. Places are in Å from the defect's middle. They and the axes are in the Cartesian frame of the primitive cell below. A small v is a vacancy.", "notes": ["No a is given in r²SCAN for Ta. In the other methods it may be well off too, through the PAW file. "], "structure_in_HSE06": {"in_words": "One Ta lies on a 6-fold site of Sn, with 6 O at 1.90 to 2.06 Å. One Ga lies on a 6-fold site of Sn, with 6 O at 1.94 to 2.26 Å. Those two atoms are 3.11 Å apart.", "atoms_as_element_x_y_z_spin": ["Ta -0.08 0.08 1.55 0.00", "Ga 0.08 -0.08 -1.55 -0.01", "O -0.98 0.98 0.14 0.00", "O 0.86 -0.86 -3.15 0.00", "O 0.85 -0.85 0.08 0.00", "O -1.45 -1.32 -1.57 0.02", "O 1.30 1.46 -1.57 0.02", "O 1.35 1.48 1.63 0.00", "O -1.47 -1.36 1.63 0.00", "O -0.97 0.97 3.14 0.00", "O 0.84 -0.84 3.15 0.00", "O -0.98 0.98 -3.11 0.90"]}, "spin_on_all_atoms_by_element": {"HSE06": {"Ga": -0.01, "O": 1.02, "Sn": -0.01, "Ta": 0.0}, "DD-PBE0": {"Ga": -0.01, "O": 1.02, "Sn": -0.01, "Ta": 0.0}, "r²SCAN": {"Ga": -0.01, "O": 1.03, "Sn": -0.02, "Ta": 0.0}, "PBEsol": {"Ga": -0.01, "O": 1.03, "Sn": -0.03, "Ta": 0.0}}, "isotopes": {"⁶⁹Ga": {"I": "3/2", "γ/2π_MHz/T": 10.248, "Q_barn": 0.171, "natural_abundance_percent": 60.108, "tests_on_radicals": {"with s-like spin": {"all_electron_a_in_HSE06_MHz": 1783, "VASP's_error_percent": {"HSE06": -1, "r²SCAN": -3, "PBEsol": 0}}, "with pure p spin": {"all_electron_a_in_HSE06_MHz": -310, "VASP's_error_percent": {"HSE06": 22, "r²SCAN": 31, "PBEsol": 5}}, "VASP's_error_in_b_in_HSE06_percent": -2}}, "¹⁸¹Ta": {"I": "7/2", "γ/2π_MHz/T": 5.163, "Q_barn": 3.17, "natural_abundance_percent": 99.988, "tests_on_radicals": {"with pure d spin": {"all_electron_a_in_HSE06_MHz": -978, "VASP's_error_percent": {"HSE06": 28, "r²SCAN": 41, "PBEsol": 19}}}}, "¹⁷O": {"I": "5/2", "γ/2π_MHz/T": -5.774, "Q_barn": -0.0256, "natural_abundance_percent": 0.038, "tests_on_radicals": {"with s-like spin": {"all_electron_a_in_HSE06_MHz": -275, "VASP's_error_percent": {"HSE06": 3, "r²SCAN": 15, "PBEsol": 6}}, "with pure p spin": {"all_electron_a_in_HSE06_MHz": -58.8, "VASP's_error_percent": {"HSE06": 5, "r²SCAN": 69, "PBEsol": 19}}, "VASP's_error_in_b_in_HSE06_percent": 2}}, "¹¹⁹Sn": {"I": "1/2", "γ/2π_MHz/T": -15.966, "natural_abundance_percent": 8.59, "tests_on_radicals": {"with s-like spin": {"all_electron_a_in_HSE06_MHz": -4108, "VASP's_error_percent": {"HSE06": -2, "r²SCAN": -3, "PBEsol": 4}}, "with pure p spin": {"all_electron_a_in_HSE06_MHz": -1134, "VASP's_error_percent": {"HSE06": -9, "r²SCAN": -22, "PBEsol": 8}}, "VASP's_error_in_b_in_HSE06_percent": 0}}}, "about_the_shells": "No symmetry was imposed on the runs. The approximate point group has those of the crystal's operations that keep the nearby atoms within 0.07 Å (0.2 Å in a flexible network, if its bonds match), and the main spins and their couplings within 15%, in HSE06 or on a mesh if one was run. Spins and tensors are averaged over it, since the supercell and its k-point often have less symmetry than the defect. Where they split like nuclei by more than that, the group found is too low. A shell is the nuclei of one element that lie about as far from the defect's middle and whose principal values match within about 5% of the largest, by symmetry or by chance. Its values are their mean, and its place, neighbours and axis are those of one of them. Only the defect's own atoms, those with the most spin and the most strongly coupled are given, and none that lies nearly as close to the defect's image in the next cell. The values are for one frozen structure, whose spin can be gathered on fewer atoms than ESR finds. A real centre that hops or tunnels between like distortions shows their average, and one on another of the host's sites may differ.", "approximate_point_group": "Cs", "shells": [{"nucleus": "⁶⁹Ga", "count": 1, "role": "the defect's own", "place_Å": "0.08 -0.08 -1.55", "from_the_nearest_atom_with_the_most_spin_Å": 2.16, "neighbours": "5 O at 1.94 to 2.16 Å", "spin_on_each_atom": {"HSE06": -0.007, "DD-PBE0": -0.007, "r²SCAN": -0.008, "PBEsol": -0.006}, "spin_in_its_sphere_in_HSE06": {"s": -0.002, "p": -0.005, "d": -0.002}, "isotropic_a_MHz": {"HSE06": -34.9, "DD-PBE0": -34.7, "r²SCAN": -40.4, "PBEsol": -41.1}, "axial_b_MHz": {"HSE06": 0.8, "DD-PBE0": 0.8, "r²SCAN": 0.85, "PBEsol": 0.53}, "principal_values_in_HSE06_MHz": [-36.4, -34.9, -33.3], "quadrupole_coupling_eQVzz/h_MHz": {"HSE06": 24.2, "DD-PBE0": 24.2, "r²SCAN": 21.9, "PBEsol": 19.7}, "η_in_HSE06": 0.59}, {"nucleus": "¹⁸¹Ta", "count": 1, "role": "the defect's own", "place_Å": "-0.08 0.08 1.55", "from_the_nearest_atom_with_the_most_spin_Å": 4.83, "neighbours": "6 O at 1.90 to 2.06 Å", "spin_on_each_atom": {"HSE06": 0.0, "DD-PBE0": 0.0, "r²SCAN": -0.001, "PBEsol": -0.001}, "isotropic_a_MHz": {"HSE06": -0.34, "DD-PBE0": -0.09, "PBEsol": -1.91}, "axial_b_MHz": {"HSE06": 0.08, "DD-PBE0": 0.08, "r²SCAN": 0.07, "PBEsol": 0.05}, "principal_values_in_HSE06_MHz": [-0.45, -0.38, -0.18], "axis_of_b_in_HSE06": "0.08 -0.08 0.99"}, {"nucleus": "¹⁷O", "count": 1, "role": "the one with the most spin in HSE06", "place_Å": "-0.98 0.98 -3.11", "neighbours": "1 Ga at 2.16 Å and 2 Sn at 2.19 to 2.21 Å", "spin_on_each_atom": {"HSE06": 0.903, "DD-PBE0": 0.901, "r²SCAN": 0.717, "PBEsol": 0.464}, "spin_in_its_sphere_in_HSE06": {"s": 0.013, "p": 0.717}, "isotropic_a_MHz": {"HSE06": -52.9, "DD-PBE0": -52.4, "r²SCAN": -84.9, "PBEsol": -17.8}, "core's_part_of_a_in_HSE06_MHz": 114, "axial_b_MHz": {"HSE06": -132, "DD-PBE0": -132, "r²SCAN": -106, "PBEsol": -66.1}, "principal_values_in_HSE06_MHz": [-317, 79.3, 78.5], "axis_of_b_in_HSE06": "0.71 0.71 0.00", "quadrupole_coupling_eQVzz/h_MHz": {"HSE06": -13.3, "DD-PBE0": -13.3, "r²SCAN": -9.2, "PBEsol": -2.9}, "η_in_HSE06": 0.16}, {"nucleus": "¹¹⁹Sn", "count": 1, "place_Å": "-2.52 2.53 -3.16", "from_the_nearest_atom_with_the_most_spin_Å": 2.19, "neighbours": "6 O at 2.00 to 2.19 Å", "spin_on_each_atom": {"HSE06": -0.006, "DD-PBE0": -0.006, "r²SCAN": -0.007, "PBEsol": -0.005}, "spin_in_its_sphere_in_HSE06": {"s": -0.003, "p": -0.006, "d": -0.003, "f": 0.001}, "isotropic_a_MHz": {"HSE06": 107, "DD-PBE0": 106, "r²SCAN": 120, "PBEsol": 128}, "axial_b_MHz": {"HSE06": 4.82, "DD-PBE0": 4.75, "r²SCAN": 4.62, "PBEsol": 3.03}, "principal_values_in_HSE06_MHz": [116, 103, 100], "axis_of_b_in_HSE06": "-0.71 0.71 -0.01"}, {"nucleus": "¹¹⁹Sn", "count": 1, "place_Å": "0.01 -0.01 -4.81", "from_the_nearest_atom_with_the_most_spin_Å": 2.21, "neighbours": "6 O at 2.03 to 2.21 Å", "spin_on_each_atom": {"HSE06": -0.006, "DD-PBE0": -0.006, "r²SCAN": -0.007, "PBEsol": -0.005}, "spin_in_its_sphere_in_HSE06": {"s": -0.003, "p": -0.006, "d": -0.003, "f": 0.001}, "isotropic_a_MHz": {"HSE06": 99.2, "DD-PBE0": 99.3, "r²SCAN": 114, "PBEsol": 135}, "axial_b_MHz": {"HSE06": 5.94, "DD-PBE0": 5.87, "r²SCAN": 5.6, "PBEsol": 3.81}, "principal_values_in_HSE06_MHz": [111, 95.8, 90.6], "axis_of_b_in_HSE06": "-0.55 0.55 0.64"}, {"nucleus": "¹¹⁹Sn", "count": 2, "place_Å": "2.27 2.42 0.01", "from_the_nearest_atom_with_the_most_spin_Å": 4.73, "neighbours": "6 O at 2.05 to 2.09 Å", "spin_on_each_atom": {"HSE06": 0.0, "DD-PBE0": 0.0, "r²SCAN": 0.0, "PBEsol": -0.001}, "spin_in_its_sphere_in_HSE06": {"d": 0.001}, "isotropic_a_MHz": {"HSE06": 19.6, "DD-PBE0": 19.3, "r²SCAN": 37.7, "PBEsol": 34.9}, "axial_b_MHz": {"HSE06": -1.07, "DD-PBE0": -1.09, "r²SCAN": -0.62, "PBEsol": -0.27}, "principal_values_in_HSE06_MHz": [20.7, 20.6, 17.4], "axis_of_b_in_HSE06": "0.52 0.50 0.69"}, {"nucleus": "¹¹⁹Sn", "count": 1, "place_Å": "2.31 -2.32 -3.17", "from_the_nearest_atom_with_the_most_spin_Å": 4.66, "neighbours": "6 O at 2.06 to 2.07 Å", "spin_on_each_atom": {"HSE06": 0.0, "DD-PBE0": 0.0, "r²SCAN": -0.001, "PBEsol": -0.001}, "isotropic_a_MHz": {"HSE06": 13.5, "DD-PBE0": 13.4, "r²SCAN": 22.1, "PBEsol": 29.7}, "axial_b_MHz": {"HSE06": 0.38, "DD-PBE0": 0.38, "r²SCAN": 0.49, "PBEsol": 0.43}, "principal_values_in_HSE06_MHz": [14.3, 13.2, 13.1], "axis_of_b_in_HSE06": "0.71 -0.71 -0.01"}, {"nucleus": "¹¹⁹Sn", "count": 2, "place_Å": "-2.44 -2.31 -6.37", "from_the_nearest_atom_with_the_most_spin_Å": 4.86, "neighbours": "6 O at 2.05 to 2.09 Å", "spin_on_each_atom": {"HSE06": 0.0, "DD-PBE0": 0.0, "r²SCAN": 0.0, "PBEsol": -0.001}, "isotropic_a_MHz": {"HSE06": 12.4, "DD-PBE0": 12.3, "r²SCAN": 20.8, "PBEsol": 21.2}, "axial_b_MHz": {"HSE06": -0.62, "DD-PBE0": -0.63, "r²SCAN": -0.36, "PBEsol": -0.15}, "principal_values_in_HSE06_MHz": [13.1, 13.0, 11.2], "axis_of_b_in_HSE06": "0.44 0.59 0.68"}], "agreement_between_methods": {"about": "Each is against HSE06. The overlap is 1 − Σ|s − s′|/Σ(|s| + |s′|) over all atoms, and is 1 where their spins are the same. The counts and the mean are over the shells above that have a principal value of 5 MHz or more in HSE06, and the mean is of the changes' sizes, in the principal value whose axis lies nearest to that of HSE06's largest. DD-PBE0 has nearly HSE06's share of exact exchange in this host, so their agreement is little test.", "DD-PBE0": {"overlap_of_the_atoms'_spins": 1.0, "shells_with_the_same_sign_of_a": "7 of 7", "same_strongest_shell": true, "mean_change_in_the_largest_principal_value_percent": 1}, "r²SCAN": {"overlap_of_the_atoms'_spins": 0.81, "shells_with_the_same_sign_of_a": "7 of 7", "same_strongest_shell": true, "mean_change_in_the_largest_principal_value_percent": 37}, "PBEsol": {"overlap_of_the_atoms'_spins": 0.57, "shells_with_the_same_sign_of_a": "7 of 7", "same_strongest_shell": true, "mean_change_in_the_largest_principal_value_percent": 51}}, "host_crystal": {"space_group": "P4_2/mnm", "primitive_cell_Å": ["0.0000 0.0000 3.2007", "4.7596 0.0000 0.0000", "0.0000 4.7596 0.0000"], "supercell_matrix": [[-2, 2, -1], [2, -1, -2], [-2, -2, 1]], "nearest_image_Å": 12.4}, "run_times": ["a rough start in PBEsol or PBEsol+U, an HSE06 relaxation, and the couplings in HSE06 and then in the three other methods, in VASP (120 atoms): 8,210 s on 16 vCPUs (Intel Xeon)."]}